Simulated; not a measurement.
{"formula": "C15H12ClN3O5", "space_group": "P2_1", "property": "relaxed structure and formation energy", "method": {"name": "r²SCAN+rVV10", "program": "dft", "known_error": "On molecular and organic crystals with hydrogen in our tests, none with a Hubbard U, it put 14 formation energies 0.1 eV per atom below their measured enthalpies, and made volumes 5% too small, on average. Its competing phases and elements may have used any of our builds. Put on one zero, their energies agreed within 0.13 meV per atom in nine of ten, but about one magnetic run in fifty ended in another state."}, "notes": ["The hull is built from a list of measured and predicted phases of these elements, in the same method. Most of those were relaxed by a learned potential and then loosely by DFT, which in a few left the potential's cell as it was.", "The formation energy leaves out zero-point energy, which matters with so much hydrogen, and in our tests those of compounds rich in N–H bonds lay 0.06 to 0.19 eV per atom below their measured enthalpies.", "The cohesive energy is relative to free atoms, and not to free molecules.", "An organic compound can lie far above the hull and still keep, since its bonds change only over high barriers.", "The groups are judged by their atoms' distances, and leave out bonds to metals.", "A label such as C1 counts that element's sites, in the structure's order.", "The formation energy is relative to graphite, H₂ molecules, O₂ molecules, N₂ molecules and Cl₂ molecules.", "Our list of phases has no other structure of this formula, so none was compared."], "caution": "Some of these results are doubtful; see the notes after them.", "structure": {"cell": {"a": 4.729, "b": 6.033, "c": 24.817, "beta": 94.97}, "sites": [["C", "2a", -0.0067, 0, 0.4048], ["C", "2a", 0.013, 0.7694, 0.3229], ["C", "2a", 0.0829, 0.1781, 0.4372], ["C", "2a", 0.1177, 0.958, 0.3568], ["C", "2a", 0.1564, 0.2302, 0.1899], ["C", "2a", 0.2192, 0.4264, 0.9758], ["C", "2a", 0.2255, 0.4377, 0.2154], ["C", "2a", 0.2965, 0.3141, 0.4208], ["C", "2a", 0.295, 0.1589, 0.1456], ["C", "2a", 0.3466, 0.7213, 0.9213], ["C", "2a", 0.3316, 0.0976, 0.3412], ["C", "2a", 0.4216, 0.277, 0.373], ["C", "2a", 0.4491, 0.003, 0.853], ["C", "2a", 0.4252, 0.5724, 0.1917], ["C", "2a", 0.5074, 0.7926, 0.876], ["H", "2a", -0.0111, 0.2112, 0.4747], ["H", "2a", 0.0494, 0.9135, 0.7254], ["H", "2a", -0.0049, 0.4502, 0.9631], ["H", "2a", 0.174, 0.3918, 0.5835], ["H", "2a", 0.2676, 0.2507, 0.9797], ["H", "2a", 0.243, -0.0027, 0.1288], ["H", "2a", 0.2699, 0.5137, 0.0138], ["H", "2a", 0.2982, 0.1098, 0.8708], ["H", "2a", 0.4116, 0.7068, 0.2981], ["H", "2a", 0.428, 0.07, 0.3037], ["H", "2a", 0.4139, 0.887, 0.6389], ["H", "2a", 0.4803, 0.7324, 0.2092], ["O", "2a", 0.0934, 0.4047, 0.8134], ["O", "2a", 0.1889, 0.6461, 0.753], ["O", "2a", 0.1848, 0.8415, 0.9432], ["O", "2a", 0.2248, 0.1853, 0.6751], ["O", "2a", 0.3913, 0.5085, 0.9348], ["N", "2a", 0.0518, 0.5858, 0.7913], ["N", "2a", 0.1137, 0.5003, 0.2609], ["N", "2a", 0.1969, 0.6889, 0.2886], ["Cl", "2a", 0.4159, 0.5352, 0.4614]], "relaxed_in": "r²SCAN+rVV10", "before_relaxation": {"source": "a measured one from the Crystallography Open Database", "space_group": "P2_1", "cell": {"a": 4.755, "b": 6.107, "c": 25.541, "beta": 93.69}, "sites": [["C", "2a", 0.0051, 0, 0.405], ["C", "2a", 0.0286, 0.7783, 0.3239], ["C", "2a", 0.0913, 0.174, 0.437], ["C", "2a", 0.1299, 0.9647, 0.3575], ["C", "2a", 0.1746, 0.2521, 0.1926], ["C", "2a", 0.216, 0.461, 0.9738], ["C", "2a", 0.2427, 0.4533, 0.2183], ["C", "2a", 0.3028, 0.3118, 0.4215], ["C", "2a", 0.3096, 0.186, 0.1482], ["C", "2a", 0.3366, 0.751, 0.9189], ["C", "2a", 0.3404, 0.1054, 0.3424], ["C", "2a", 0.4278, 0.2814, 0.3744], ["C", "2a", 0.4336, 0.0232, 0.8497], ["C", "2a", 0.4429, 0.5884, 0.1948], ["C", "2a", 0.4941, 0.8198, 0.8731], ["H", "2a", 0.0067, 0.1987, 0.4692], ["H", "2a", 0.0131, 0.9412, 0.725], ["H", "2a", 0.0156, 0.4879, 0.9648], ["H", "2a", 0.1389, 0.4044, 0.5847], ["H", "2a", 0.2479, 0.3034, 0.9783], ["H", "2a", 0.2657, 0.048, 0.1326], ["H", "2a", 0.2732, 0.5371, 0.0066], ["H", "2a", 0.304, 0.1184, 0.8651], ["H", "2a", 0.3973, 0.709, 0.2984], ["H", "2a", 0.4252, 0.0815, 0.3102], ["H", "2a", 0.4298, 0.8785, 0.6359], ["H", "2a", 0.492, 0.7259, 0.2102], ["O", "2a", 0.0748, 0.4284, 0.8112], ["O", "2a", 0.1709, 0.661, 0.7509], ["O", "2a", 0.1805, 0.8724, 0.941], ["O", "2a", 0.209, 0.1974, 0.6741], ["O", "2a", 0.3816, 0.542, 0.9319], ["N", "2a", 0.0352, 0.6051, 0.7891], ["N", "2a", 0.134, 0.5107, 0.2639], ["N", "2a", 0.2146, 0.6995, 0.2908], ["Cl", "2a", 0.4162, 0.5278, 0.4616]]}}, "values": {"formation_energy_eV_per_atom": -0.201, "energy_above_hull_meV_per_atom": 358, "cohesive_energy_eV_per_atom": 5.02, "band_gap_eV": 1.68, "gap_is_direct": false, "least_direct_gap_eV": 1.69, "density_g_per_cm3": 1.65, "volume_Å3_per_atom": 9.8, "magnetic_order": "none", "covalent_groups_of_non_metals_per_formula_unit": {"C15H12ClN3O5": 1}, "dimensions_of_bonding": 0, "is_polar": true, "nearest_neighbours_Å": {"H–N": 1.01, "C–H": 1.08, "C–O": 1.22, "O–N": 1.23, "C–N": 1.34, "C–C": 1.37, "C–Cl": 1.74}, "neighbours": {"C1, C3, C9, C11, C12, C13 and C14": "1 H at 1.08 Å and 2 C at 1.37 to 1.41 Å (C–C–C 119 to 121°)", "C2": "1 O at 1.24 Å, 1 N at 1.36 Å and 1 C at 1.48 Å", "C4 and C15": "3 C at 1.38 to 1.48 Å", "C5 and C7": "2 C at 1.40 to 1.43 Å and 1 N at 1.34 to 1.42 Å", "C6": "3 H at 1.09 Å and 1 O at 1.44 Å", "C8": "2 C at 1.39 Å (122° apart) and 1 Cl at 1.74 Å", "C10": "2 O at 1.22 and 1.34 Å (124° apart) and 1 C at 1.48 Å", "H1, H3, H4, H5, H6, H7, H8, H10, H11 and H12": "1 C at 1.08 to 1.09 Å", "H2 and H9": "1 N at 1.01 to 1.03 Å, facing 1 O at 1.79 to 1.85 Å (N–H···O 126 to 167°)", "O1 and O2": "1 N at 1.23 to 1.25 Å", "O3 and O4": "1 C at 1.22 to 1.24 Å", "O5": "2 C at 1.34 and 1.44 Å (115° apart)", "N1": "2 O at 1.23 and 1.25 Å (122° apart) and 1 C at 1.42 Å", "N2 and N3": "1 H at 1.01 to 1.03 Å, 1 C at 1.34 to 1.36 Å and 1 N at 1.37 Å (C–N–N 116 to 123°)", "Cl": "1 C at 1.74 Å"}, "lowest_mixture_of_other_formulas": [{"formula": "NH4HCO3", "space_group": "Pccn", "share_of_atoms": 0.417, "formation_energy_eV_per_atom": -0.965, "structure_is_from": "the Materials Project"}, {"formula": "C", "share_of_atoms": 0.361}, {"formula": "NH4Cl", "space_group": "P-43m", "share_of_atoms": 0.167, "formation_energy_eV_per_atom": -0.706, "structure_is_from": "the Materials Project"}, {"formula": "C3H3O3N3", "space_group": "C2/c", "share_of_atoms": 0.056, "formation_energy_eV_per_atom": -0.711, "structure_is_from": "the Materials Project"}], "energy_above_that_mixture_meV_per_atom": 358}, "measured": ["Measured at 120 K: a = 4.755 Å, b = 6.107 Å, c = 25.541 Å and β = 93.69° (Acta Crystallographica C, 2013; COD 2019051). The relaxed volume is 4.7% smaller. In the measured cell, the relaxed fractional coordinates put every atom but H within 0.15 Å of its measured place, and every H within 0.26 Å. A measured place of H is often rough, above all where it was found with X-rays, which hardly see H and put it too near the atom that it is bonded to."], "notes_on_the_results": {"notes": ["DFT reaches this structure both by itself and after a learned potential has taken the relaxation's first steps. No distortion of lower symmetry was looked for, except any that an order of spins or orbitals brings, so the crystal may be unstable against one.", "The strongest bonds, judged by their lengths, form separate C₁₅H₁₂O₅N₃Cl groups, and the shortest contact between those is H–O at 1.79 Å. Between atoms other than H it is O–N at 2.80 Å.", "No moments survive from a start with parallel spins.", "The band gap is indirect, from the zone-boundary point k = (0.5, 0, −0.5) to the zone-boundary point k = (0.5, 0.5, −0.5). The least direct gap lies at the zone-boundary point k = (0.5, 0.5, −0.5). Here k is in the reciprocal axes of the conventional cell.", "In our tests on crystals of molecules, so narrow a gap in r²SCAN+rVV10 was typically 25 to 40% narrower than HSE06's, which may itself be too narrow."]}, "run_times": {"relaxation_and_ground_state": ["The learned potential PET-MAD, first guess at the structure, which DFT may not use (72 atoms): 62 s on 4 vCPUs (AMD EPYC).", "r²SCAN+rVV10 single point, 2 runs (72 atoms, 18 k-points, spin-polarised): 14 to 44 s each on 16 vCPUs.", "r²SCAN+rVV10 relaxation, 5 runs (72 atoms): from 27 s (18 k-points, 2 steps) to 81 s (18 k-points, 14 steps) on 16 vCPUs, summing to 4.2 min.", "r²SCAN+rVV10 single point with band energies, 2 runs (72 atoms, 18 k-points): 32 s (bands at 23 k-points) and 70 s (bands at 47 k-points) on 16 vCPUs (Intel Xeon).", "Together these used 1.9 vCPU-hours."]}}